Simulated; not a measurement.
{"formula": "V6Mo5Pd", "space_group": "Immm", "property": "optical response and colour of a metal", "method": {"name": "r²SCAN", "program": "dft", "known_error": "In our tests on 21 metals, its reflectance near 633 nm missed the measured one by 4 percentage points in the median, but by 19 to 28 in copper, TiN and AuAl₂, and in an earlier test by 38 in VN."}, "notes": ["The spectrum is that of independent particles, without local fields or spin–orbit coupling. The free electrons' damping isn't calculated, but taken as 0.1 eV. The transitions between bands are smeared by 0.1 eV, and their lifetimes, which would smooth peaks and dips, are left out.", "A reflectance is a flat surface's at normal incidence, and the colour is that of its mirror reflection in daylight. They and ε are means over polarisations. The film is free-standing and has that mean ε, and the sunlight is AM1.5G. The sphere is far smaller than the wavelength, and a value for a range is a mean over photon energy. The dip is the lowest clear local minimum from 390 to 750 nm, and its place is only rough.", "The lowest plasmon is taken as the first energy at which ε₁ rises through zero with an ε₂ under 2, or under 5 if that zero is sharp. The strongest peak of energy loss can lie far higher. Over 8 eV ε₁ often grazes zero, so the plasmon can be many eV wide, and another zero could have counted. Its energy hasn't been tested against measurement."], "values": {"unscreened_plasma_energy_of_free_electrons_eV": 4.4, "least_unscreened_plasma_energy_over_polarisations_eV": 4.17, "polarisation_of_plasmon_and_onset": "along b", "lowest_plasmon_eV": 10.96, "interband_onset_eV": null, "reflectance_percent": {"450 nm": 58, "550 nm": 61, "633 nm": 65, "650 nm": 65}, "permittivity_at_633_nm": {"ε1": -7.4, "ε2": 32}, "dip_in_reflectance": {"wavelength_nm": 390, "reflectance_percent": 57}, "interband_ε2": {"0.5 eV": 141, "0.75 eV": 87, "1 eV": 77, "1.25 eV": 57, "1.5 eV": 41, "2 eV": 30, "3 eV": 24, "5 eV": 12}, "plasmonic_quality_−ε1/ε2_at_633_nm": 0.23, "colour_CIELAB": {"L*": 83, "a*": 2, "b*": 3, "C*": 4}, "sunlight_absorbed_by_an_opaque_piece_percent": 32, "daylight_through_a_10_nm_film_percent": 15, "width_of_hyperbolic_range_eV": 0.0, "absorption_of_a_small_sphere_in_water_um2_per_um3": {"400 to 700 nm": 9.9, "700 to 1350 nm": 2.9}, "mean_interband_ε2_from_800_to_2500_nm": 75}, "structure": {"cell": {"a": 4.32, "b": 6.099, "c": 12.964}, "sites": [["V", "4g", 0, 0.2387, 0], ["V", "8l", 0, 0.2549, 0.3301], ["Mo", "2b", 0, 0.5, 0.5], ["Mo", "4i", 0, 0, 0.1677], ["Mo", "4j", 0.5, 0, 0.3377], ["Pd", "2c", 0.5, 0.5, 0]], "relaxed_in": "r²SCAN", "starting_structure": "a calculated one from the Alexandria database"}, "ground_state": {"method": "r²SCAN", "program": "dft", "energy_above_hull_meV_per_atom": 2, "magnetic_order": "none"}, "notes_on_the_results": {"notes": ["The free electrons' plasma energy is 4.40 eV (4.2 along a, 4.8 along b and 4.2 along c). The plasmon is given for light polarised along b, where the crystal conducts best. With the transitions between bands, the lowest plasmon lies at 10.96 eV, where that polarisation's ε₁ rises through zero and ε₂, with the free electrons' part, is 0.88.", "For light polarised along b, the ε₂ of the transitions between bands is already over 1 at 0.3 eV, the lowest energy that is looked at, so no onset is given. A clear window, in which it stays under 1 just above the plasmon, is looked for only where the plasmon lies under 5 eV.", "The absorption of a small sphere of it in water has no strong, clear peak between 0.5 and 5 eV, but rises to 34 μm² per μm³ by 5 eV. The sphere's plasmon needs ε₁ near −3.5 and a small ε₂."]}, "run_times": {"this_property": ["r²SCAN single point with independent-particle optics (12 atoms, 360 k-points, 180-point k-mesh for the optics, 197 bands, k·p interpolation between the k-points): 3.6 min on 4 vCPUs (AMD EPYC)."]}}